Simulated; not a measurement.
{"formula": "MgRh7", "space_group": "Fm-3m", "property": "electric field gradients and quadrupole couplings", "method": {"name": "r²SCAN", "program": "dft", "known_error": "In our tests on 74 crystals, 83 quadrupole couplings of various elements lay typically 10% from the measured ones, and within 25% four times in five, though small ones can be far off."}, "notes": ["The gradients are for atoms at rest. Vzz is the tensor's principal value of largest size. A site's number counts its element's sites in the structure's order."], "caution": "Some of these results are doubtful; see the notes after them.", "values": {"sites": {"Mg": {"Vzz_1e21_V_per_m2": 0.0}, "Rh1": {"Vzz_1e21_V_per_m2": 0.0}, "Rh2": {"Vzz_1e21_V_per_m2": 4.12, "asymmetry": 0.89, "Vzz_axis": "along ⟨110⟩ (towards a neighbouring Rh)"}}}, "structure": {"cell": {"a": 7.627}, "sites": [["Mg", "4a", 0, 0, 0], ["Rh", "4b", 0.5, 0.5, 0.5], ["Rh", "24d", 0, 0.25, 0.25]], "relaxed_in": "r²SCAN", "starting_structure": "a calculated one from the Alexandria database"}, "ground_state": {"method": "r²SCAN", "program": "dft", "energy_above_hull_meV_per_atom": 0, "magnetic_order": "none"}, "notes_on_the_results": {"notes": ["By Löwdin's projections, Rh2's d orbitals hold 8.28 electrons, and dxy + dx²−y² − (dxz + dyz)/2 − dz² is +0.19, with z along the axis of Vzz. These counts move charge from anions to cations, so they compare only between sites with like neighbours, and to about 0.03 electron. A positive imbalance makes Vzz more positive, but uneven p orbitals, which aren't counted, often outweigh it.", "Where the asymmetry is near 1, Vzz's sign and axis say little."]}, "run_times": {"this_property": ["r²SCAN single point with electric field gradients, 2 runs (8 atoms): 13 s (12×12×12 k-mesh) and 20 s (15×15×15 k-mesh) on 4 vCPUs (AMD EPYC).", "r²SCAN single point (8 atoms, 9×9×9 k-mesh): 10 s on 4 vCPUs (AMD EPYC).", "Together these used 2.9 vCPU-minutes."]}}